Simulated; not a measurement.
{"formula": "KMgNiCl6", "space_group": "C2", "property": "relaxed structure and formation energy", "method": {"name": "r²SCAN+U+rVV10 (U = 2.4 eV on Ni)", "program": "dft", "known_error": "On oxides and halides with a U in our tests, it missed measured formation enthalpies by 0.03 eV per atom and volumes by 2% on average. Its competing phases and elements may have used any of our builds. Put on one zero, their energies agreed within 0.13 meV per atom in nine of ten, but about one magnetic run in fifty ended in another state."}, "notes": ["A learned potential took the relaxation's first steps, and DFT finished it. No distortion of lower symmetry was looked for, except any that an order of spins or orbitals brings, so the crystal may be unstable against one.", "The hull is built from a list of measured and predicted phases of these elements, in the same method. Most of those were relaxed by a learned potential and then loosely by DFT, which in a few left the potential's cell as it was.", "The energies of the metals with a U, and of O₂, F₂ and Cl₂, each have a shift that is fitted to measured formation enthalpies.", "A label such as Cl1 counts that element's sites, in the structure's order.", "The formation energy is relative to bcc K, hcp Mg, Ni's fitted energy and Cl₂'s fitted energy.", "Our list of phases has no other structure of this formula, so none was compared.", "Its gap is called direct or indirect in the zone of the magnetic cell, which is twice as large as the crystal's primitive cell and folds its bands.", "In our tests on five chlorides and bromides, the gap in r²SCAN with a U was up to 1.5 eV too narrow.", "r²SCAN+U+rVV10 can choose the wrong magnetic order, or give one to a crystal that really has none."], "caution": "Some of these results are doubtful; see the notes after them.", "structure": {"cell": {"a": 6.418, "b": 10.425, "c": 6.852, "beta": 92.54}, "sites": [["K", "2a", 0, 0, 0], ["Mg", "2b", 0, 0.6741, 0.5], ["Ni", "2b", 0, 0.3289, 0.5], ["Cl", "4c", 0.1342, 0.4856, 0.6941], ["Cl", "4c", 0.172, 0.1815, 0.6885], ["Cl", "4c", 0.1995, 0.815, 0.7155]], "relaxed_in": "r²SCAN+U+rVV10 (U = 2.4 eV on Ni)", "before_relaxation": {"source": "a calculated one from the Alexandria database", "space_group": "C2", "cell": {"a": 6.494, "b": 10.629, "c": 7.04, "beta": 92.16}, "sites": [["K", "2a", 0, 0, 0], ["Mg", "2b", 0, 0.6731, 0.5], ["Ni", "2b", 0, 0.3306, 0.5], ["Cl", "4c", 0.1287, 0.4837, 0.688], ["Cl", "4c", 0.1675, 0.1862, 0.682], ["Cl", "4c", 0.1964, 0.8135, 0.7117]]}}, "values": {"formation_energy_eV_per_atom": -1.483, "energy_above_hull_meV_per_atom": 107, "band_gap_eV": 0.47, "gap_is_direct": false, "least_direct_gap_eV": 0.5, "density_g_per_cm3": 2.43, "volume_Å3_per_atom": 25.45, "magnetic_order": "antiferromagnetic", "kind_of_order_is_decided_in_this_method": true, "net_moment_μB_per_formula_unit": 0.0, "dimensions_of_bonding": 3, "is_polar": true, "nearest_neighbours_Å": {"Ni–Cl": 2.25, "Mg–Cl": 2.41, "K–Cl": 3.06}, "neighbours": {"K": "6 Cl (2 at 3.06, 2 at 3.08 and 2 at 3.09 Å) [KCl₆ octahedron, angles 77 to 105°]", "Mg": "6 Cl (2 at 2.41, 2 at 2.50 and 2 at 2.52 Å) [MgCl₆ octahedron, angles 77 to 105°]", "Ni": "6 Cl (2 at 2.25, 2 at 2.26 and 2 at 2.48 Å) [NiCl₆ octahedron, uneven bonds, angles 86 to 96°]", "Cl1": "1 Ni at 2.25 Å, 1 Mg at 2.50 Å and 1 K at 3.08 Å", "Cl2": "1 Ni at 2.26 Å, 1 Mg at 2.52 Å and 1 K at 3.09 Å", "Cl3": "1 Mg at 2.41 Å, 1 Ni at 2.48 Å and 1 K at 3.06 Å"}, "shortest_distances_of_other_pairs_Å": {"Mg–Ni": 3.59}, "lowest_mixture_of_other_formulas": [{"formula": "NiCl2", "space_group": "R-3m", "share_of_atoms": 0.333, "formation_energy_eV_per_atom": -1.039, "structure_is_from": "the Materials Project"}, {"formula": "KMgCl3", "space_group": "Pnma", "share_of_atoms": 0.278, "formation_energy_eV_per_atom": -2.224, "structure_is_from": "Alexandria"}, {"formula": "KCl3", "space_group": "Pnma", "share_of_atoms": 0.222, "formation_energy_eV_per_atom": -1.197, "structure_is_from": "our own calculations"}, {"formula": "MgCl2", "space_group": "R-3m", "share_of_atoms": 0.167, "formation_energy_eV_per_atom": -2.155, "structure_is_from": "the Materials Project"}], "energy_above_that_mixture_meV_per_atom": 107}, "notes_on_the_results": {"notes": ["Through its 6 Cl, Mg shares edges with 3 Ni. Through its 6 Cl, Ni shares edges with 3 Mg. That count leaves out K.", "Occupations of the d shells' natural orbitals, out of 1 for each spin, with U = 2.4 eV on Ni: Ni, majority 1.00 × 4, 0.76 and minority 1.00 × 3, 0.34, 0.24.", "The electrons with a U may settle in several states, and this is the lowest that a search found in this cell."]}, "run_times": {"relaxation_and_ground_state": ["The learned potential PET-OMat, first guess at the structure, which DFT may not use (9 atoms): 8 s on 4 vCPUs (AMD EPYC).", "r²SCAN+U+rVV10 single point, 8 runs: from 14 s (9 atoms, 96 k-points, light settings) to 28 s (9 atoms, 90 k-points, spin-polarised, light settings) on 4 vCPUs (Intel Xeon), summing to 3.0 min.", "r²SCAN+U+rVV10 single point, 13 runs (spin-polarised): from 13 s (18 atoms, 45 k-points, light settings) to 40 s (18 atoms, 96 k-points) on 16 vCPUs (Intel Xeon), summing to 4.9 min.", "r²SCAN+U+rVV10 search for the lowest filling of the orbitals, 3 runs (spin-polarised, light settings): from 28 s to 52 s (both of those: 9 atoms, 12 k-points) on 4 vCPUs (Intel Xeon), summing to 2.1 min.", "r²SCAN+U+rVV10 relaxation (9 atoms, 96 k-points, spin-polarised, 7 steps): 26 s on 16 vCPUs (Intel Xeon).", "r²SCAN+U+rVV10 single point with band energies, 2 runs (18 atoms, 96 k-points, spin-polarised): 73 s (bands at 40 k-points) and 1.7 min (bands at 106 k-points) on 16 vCPUs (Intel Xeon).", "Together these used 2.5 vCPU-hours."]}}